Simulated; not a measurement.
{"film": "RhSi", "face": "MnP-type RhSi(011)", "precursor": "Rh(Me-amd)(CO)2", "co_reactants": ["SiH3Cl"], "abbreviations": {"HMe-amd": "N,N'-dimethylacetamidine, C4H10N2", "Me-amd": "N,N'-dimethylacetamidinate, C4H9N2"}, "about": "A calculated cycle of thermal atomic layer deposition (ALD), in growth on one face of the film itself, so it says nothing of nucleation on another material. Its values are calculated, and use a measurement only where they say so. The precursor and the process may never have been tried, and volatility wasn't calculated. * marks an adsorbed species, (g) a gas and (s) a solid. Formulas show which atoms are joined, and no multiple bonds.", "caveat": "In rev-vdW-DF2's tests of this slab with Cl, CO and an adatom, a finer k-mesh than the energies' moved an energy of adsorption by up to 0.02 eV (1.2%), and more held layers by 0.05 eV (3.8%), where the percentages are of those energies' mean size. The film is taken to be this form of the crystal, though it may grow in another, or be amorphous.", "series": ["Thermal ALD on MnP-type RhSi(011) with SiH3Cl, in which the metal's precursor changes", "Thermal ALD on MnP-type RhSi(011) from Rh(Me-amd)(CO)2, in which the co-reactant changes", "Thermal ALD from Rh(Me-amd)(CO)2 and SiH3Cl, in which the film or its face changes"], "conditions": "Rh(Me-amd)(CO)2 at 10 Pa for 2 s, then SiH3Cl at 100 Pa for 10 s, each followed by 5 s in vacuum.", "method": {"slab": "The slab was cut from the crystal at rev-vdW-DF2's lattice (a = 5.570, b = 3.107, c = 6.393 Å), and is 7.0 Å thick, with its lowest 50% of atoms held and Si outermost. In rev-vdW-DF2 it had the lowest surface energy of 38 endings of 9 low-index faces that aren't polar, each in its smallest cell, at chemical potentials midway between those of the film's equilibria with its two neighbouring solids.", "dft": "Plane-wave PAW DFT in our DFT code. Each adsorbed fragment and each step was calculated alone on a slab about 11 to 14 Å wide. Learned potentials proposed poses and paths, and rev-vdW-DF2 gave the structures and the adsorbates' harmonic vibrations. r²SCAN+rVV10, optB88-vdW and RPBE are single points on those. optB88-vdW is close kin to rev-vdW-DF2, so their agreement shows little. RPBE has no dispersion, and can leave a molecule unbound on those structures, which acts as a false barrier to its landing, so its kinetics means little for bulky precursors.", "network": "The steps were listed by rule: the loss of each ligand, the scissions of small fragments, chosen transfers of H and of ligands, and the ways to volatile products. A step outside that list may be faster. A metal complex or silane that any of our cycles doses is taken only in the pose in which it lands, even where a step makes it on the face. Some have a form that is lower by 0.2 to about 2 eV, so such a step can be far too slow. A larger ligand breaks down only by the one or two routes that a rough search with the learned potential PET-MAD found easiest, and takes H in one order. That choice matters: for one Ru precursor, adding other cycles' carbon fragments cut the growth 7 to 600 times, and the precursor's own deposition thousands of times.", "rates": "Harmonic transition-state theory, on the adsorbates' own modes less a saddle's lowest, with those under 50 cm⁻¹ raised to that, and ideal gases with their full entropy. There's no tunnelling, and equivalent paths count once. Diffusion and a molecule's landing in its adsorbed state are assumed to have no barrier. An atom joins or leaves a solid, with no barrier, as a bare adatom. On a flat face a lone one usually lies well above the solid, so the last ligand may leave more easily at a real step or island. A metal atom can also do so with one of the face's O, as at a kink, and in a further run with one halogen. Either can give etching, which may or may not be real. Where DFT's layers of a compound film's own elements, or of Al or Zn, gather into islands, atoms also pass straight between those and the solids, which can speed etching as well as growth, though a step's values are a lone adatom's. Other atoms first have to leave theirs.", "simulation": "Our own mean-field rate equations, with 15 sites a nm² and nothing fitted to measurements, ran from the clean face for up to 100 cycles. Residues can go on building up for thousands, so even a growth that isn't marked as still changing may later fall, or stop. By-products never return, one with a metal, Si or B but no C or H leaves no faster than its vapour pressure in that functional allows (where it isn't also a reactant, and the calculated solids and 100 Pa of O2 can make it up; RPBE's is often many powers of ten above the others', and can give false etching), and the face keeps its structure. In a cycle, residues stay on top and block the face, and a solid that their chemical potentials favour is only noted. The precursor was also run by itself, on the steps that all its cycles on this face share, and once more with its metal's carbides, nitrides, oxides and phosphides free to grow and one atomic layer of the film within reach. Any carbon of its own can also become graphite, with no barrier, in a third such run, and in no other. In those three its own O, and its N except on a nitride, are crowded as its other fragments are. No other solid has a surface of its own, so the model can miss the growth of an oxide that ends a real window. The cycles ended sooner only where they repeated exactly, or were very slow to integrate. Any others are marked as still changing if their deposit varied by over 5% plus 0.005 atoms a nm² in the last 30, unless they swing. A swing's mean can depend on the time steps. The metal and each calculated compound of the film's two elements can grow, with no barrier to nucleation or to mixing, though a bare metal atom reaches a compound only through its pure solid, and one atomic layer of the earlier film can react in each cycle, or in the whole of a reactant's run by itself. Many windows rest on that depth. Si or B that nothing takes up stays adsorbed, so its dose limits itself by assumption. Bare foreign adatoms that are under 1e-20 a site name no solid, unless the face also holds islands of them, or bare carbon chains. A gas whose solids weren't calculated is assumed to have another halide's vapour pressure: RhCl3 takes RhI3's. In rev-vdW-DF2 at 300 °C, 37 pairs of one metal's like chlorides, bromides and iodides, of which at least one was under 100 Pa, differed by a mean 0.8 powers of ten (6% of the free energy of vaporisation), and Mo's and Rh's fluorides by up to 4.", "crowding": "A fragment's binding weakens as in DFT's layers of it, or of one with the same two or more atoms other than H, and steeply beyond the densest, which a small cell can make too sharp for a large ligand. Any other, and NH3, is raised by the layer's spreading pressure times its van der Waals footprint, and if it's volatile by at most its binding. Any attraction in DFT's layers is left out, unless single atoms gather into islands. A gas with a calculated vapour pressure counts as volatile above 1e-4 Pa, a sharp switch that can itself start or stop the growth. Only this cycle's own layers lend their curves, so another cycle on this face may crowd the same fragment differently. A molecule that may lie on top of the layer takes almost no room, so one that evaporates slowly can pile up past a layer. A metal complex's saddle is raised as its reactants are, and any other by the mean of its two sides. There are no hydrogen bonds between unlike species, so NH3 and H2O are hindered too much. In 5678 of our rev-vdW-DF2 calculations of a fragment or a saddle in a layer of another, made after this rule was chosen, the mean rise was 0.52 eV, and 0.80 eV by this rule, whose mean error was 0.50 eV (77% of the rises' mean size). 40% of those layers were of O, CO, Cl or F, and 75% on pure metals. A full layer can jam, since a step's products need their whole size in it, which can give a false lack of growth. Growth can be very sensitive to those sizes: making one residue 7% smaller cut one cycle's a hundredfold, and giving fragments that differ only in H their own sizes, in place of one, moved some onsets by over 200 K, in several functionals alike. The model also assumes that H crowds only H, that bare metal atoms crowd only each other, that a co-reactant's own O, N, halogen, Si, B, Al or Zn species crowd only each other (but for O beside a halide or oxide precursor), and that all the rest crowd each other. In DFT's layers those groups do crowd each other. The assumption stands in for a real layer's defects and for reactions on top of it, so the groups' amounts can add up to more than a real face holds. One further run has a single group. Where a layer was calculated in two cells, and its lone fragment binds more strongly in the wider one than in the narrower, that gain is left out, as is any smaller repulsion."}, "checks_against_measurements": ["This model missed our pass mark against published processes (70% of each outcome right, and temperatures within 50 K, better than guessing their median and 75% in order). So did an earlier version, whose cases guided its changes. It ran at its own doses, on flat faces, and is fitted to no case, but wasn't built blind to any. Growth counted, self-limited or not, at any temperature that the paper tried, unless one foreign solid stayed favoured. The figures are rev-vdW-DF2's. Its new cases are too few for a pass. Of 6 processes that grew the metal, it grew it in 3, but all of those are just old cases with one more dose. In 6 that grew an oxide or a nitride, it grew no metal, but nothing else either. For 7 precursors, its temperatures of decomposition were a mean 219 K from the published ones (42% of the absolute temperature; +162 K with its sign), or 120 K (23%; +40 K) if their carbon can become graphite, against 85 K for guessing their median. Many of the published ones are only upper bounds, and one is disputed. On the old cases, which are no test of the changes, it grew the metal in 19 of the 24 that did (RPBE in 4, and rev-vdW-DF2 in 2 if every adsorbate crowds every other), and wrongly in 3 of the 11 that didn't. It was off by 78 K (16%; +58 K) in 18 lowest reported temperatures of growth, against 47 K for guessing, and by 267 K (50%; +255 K) in 8 of decomposition, or 126 K (24%; +37 K) with graphite, against 86 K. Temperatures outside 50 to 650 °C count as those ends, and without graphite 9 of the 15 precursors didn't decompose below 650 °C. Most of the processes that grew the metal burn the ligands of Ru, Rh or Ir, and none confirms the model's growth from a chloride, or of a silicide or an aluminide.", "Against the tabulated enthalpies of 26 whole reactions of 12 precursors (halides, carbonyls and RuO₄), for each molecule of precursor, the mean absolute error was 1.57 eV (47% of the mean size) in rev-vdW-DF2, 1.59 (47%) in r²SCAN+rVV10, 1.94 (57%) in optB88-vdW and 1.76 (52%) in RPBE. Every one was too far uphill in every method, so the methods' spread doesn't show this error. VASP repeated three of them in all but RPBE, and was a further 0.05 to 0.36 eV uphill (2% to 13% of the error). In rev-vdW-DF2, 93 differences between them of over 0.3 eV (5.1 on average) were 15% off, and 95% had the right sign. So rev-vdW-DF2 missed our pass mark (0.5 eV and 15%). For 3 that burn two precursors' ligands, the mean absolute error was 5.53 eV (8.9% of the mean size) in rev-vdW-DF2, 4.46 (7.1%) in r²SCAN+rVV10, 5.67 (9.1%) in optB88-vdW and 4.88 (7.8%) in RPBE. So rev-vdW-DF2 missed our pass mark (the same).", "Against 15 barriers of small molecules on Ru, Rh, Ir and NiAl, derived from measurements (three are those of functionals that match molecular beams, one of them RPBE), the mean absolute error was 0.41 eV (46% of the mean size) in rev-vdW-DF2, 0.50 (55%) in r²SCAN+rVV10, 0.35 (39%) in optB88-vdW and 0.16 (18%) in RPBE. On average rev-vdW-DF2 put the 7 from the gas 0.56 eV (77%) too low, the 5 splittings on the surface 0.29 eV (31%) too low and the 3 recombinations 0.28 eV (22%) too high. In rev-vdW-DF2, 29 differences between them of over 0.2 eV (0.87 on average) were 58% off, and 86% had the right sign. So rev-vdW-DF2 missed our pass mark (0.2 eV and 25%, with differences under 50% off and 85% right in sign). RPBE met it. Trends between faces are barely tested. No measured case had a halogen, a precursor or a large ligand, or was on Mo or a silicide.", "Against 9 binding energies of H, O and small molecules on Ru, Rh and Ir, derived from measurements, the mean absolute error was 0.33 eV (29% of the mean size) in rev-vdW-DF2, 0.49 (43%) in r²SCAN+rVV10, 0.33 (29%) in optB88-vdW and 0.29 (25%) in RPBE. In rev-vdW-DF2, all of them were too strong. RPBE's error is mostly that of NH₃ and two alkanes, which it binds too weakly or not at all. In rev-vdW-DF2, 7 differences between them of over 0.2 eV (0.61 on average) were 25% off, and 100% had the right sign. So rev-vdW-DF2 missed our pass mark (0.2 eV and 25%, with differences under 50% off and 85% right in sign). Trends between faces are barely tested. No measured case had a halogen, a precursor or a large ligand, or was on Mo or a compound."], "this_network": {"fragments": 99, "steps": {"with a saddle": 150, "with no saddle on their lowest proposed path": 5, "with an estimated top": 3, "dropped, since a fragment of theirs falls apart by itself": 1}, "layers": 23}, "how_steps_are_given": "Each functional's list is the reaction energy and the barrier (electronic, in eV), and log10 of the rate constant per second at 200, 300 and 400 °C. All are for the bare face, and count from reactants that lie apart, so crowding changes them. A rate is the constant times each reactant's coverage, and a landing's is for one site at its dose's pressure. The bonds and the prefactor are rev-vdW-DF2's, and the prefactor goes with the electronic barrier at 300 °C. The lists of fastest steps rank only scissions, chosen transfers and desorption, and not additions or most other reverse steps, which may be faster.", "cycle": {"simulation": "rev-vdW-DF2's at 175 °C", "outcome": "unlimited growth, with solid C favoured", "its last cycle's balance for each Rh atom, to two figures, without traces but with side reactions, which an endless supply of gas can make huge": "Rh(Me-amd)(CO)2(g) + 2.7 SiH3Cl(g) → 0.33 Rh3Si4(s) + 0.15 CH3CHNCH3(g) + 0.76 CH3NCCH2(g) + 1.3 SiCl2(g) + HCN(g) + 2 CO(g) + 5.3 H2(g)", "doubt": "For its gases to leave at 175 °C, the model's crowding has to weaken their binding: SiCl2's by at least 1.0 eV. On a real face they may stay, or react in another way.", "route": "One closed route along that cycle's net flows, for one unit of Rh3Si4. Others run beside it, so its net reaction needn't be the balance.", "net": {"reaction": "3 Rh(Me-amd)(CO)2(g) + 8 SiH3Cl(g) → Rh3Si4(s) + 3 CH3NCCH2(g) + 4 SiCl2(g) + 3 HCN(g) + 6 CO(g) + 33/2 H2(g)", "electronic energy, and free energy at 200, 300 and 400 °C with each gas at 1 bar, in eV": {"rev-vdW-DF2": [13.59, -2.12, -4.91, -7.72], "r²SCAN+rVV10": [15.9, 0.18, -2.61, -5.42], "optB88-vdW": [13.87, -1.85, -4.64, -7.45], "RPBE": [12.88, -2.84, -5.63, -8.44]}, "agreement": "The functionals agree on the sign at 300 °C, where they differ by up to 3.02 eV, or 68% of its mean size.", "by_other_methods": {"about": "Enthalpy at 298 K, partly from measurement. The gases and the solid's free atoms are in each method, in Gaussians, with rev-vdW-DF2's vibrations. The atoms condense by their elements' measured enthalpies of sublimation (CRC Handbook, 2000), and a compound forms from its elements in rev-vdW-DF2. It has no spin–orbit coupling, whose lowering of a heavy atom would put deposition further downhill. No rate or simulation uses it. Against the tabulated enthalpies of 12 reductions of gaseous halides and oxides by H₂, the mean absolute error was 0.46 eV (20% of the mean size) in ωB97M-V, 0.55 (23%) in ωB97M(2) and 0.35 (15%) in CCSD(T). So ωB97M-V missed our pass mark (0.5 eV and 15%). On the 26 reactions by which the slabs' methods were checked, the mean absolute error was 0.72 eV (21% of the mean size) in ωB97M-V, 0.85 (25%) in ωB97M(2) and 0.32 (9.4%) in CCSD(T). On the 3 that burn ligands, the mean absolute error was 1.68 eV (2.7% of the mean size) in ωB97M-V, 1.68 (2.7%) in ωB97M(2) and 0.32 (2.1%) in CCSD(T) (on the 1 that gave a value). No scored case had Rh or Ir.", "enthalpy_at_25_°C_eV": {"CCSD(T)": 9.9, "ωB97M-V": 9.05, "ωB97M(2)": 11.06}}}, "doses": [{"dose": "Rh(Me-amd)(CO)2", "sum": "3 Rh(Me-amd)(CO)2(g) + 4 Si* → Rh3Si4(s) + 3 CH3NCCH2(g) + 3 HCN(g) + 6 CO(g) + 9/2 H2(g)", "steps": [{"step": "Rh(Me-amd)(CO)2(g) → Rh(Me-amd)(CO)2*", "times": "3", "rev-vdW-DF2": [-3.62, 0.0, 3.7, 3.7, 3.6], "r²SCAN+rVV10": [-4.01, 0.0, 3.7, 3.7, 3.6], "optB88-vdW": [-3.61, 0.0, 3.7, 3.7, 3.6], "RPBE": [-1.62, 0.0, 3.7, 3.7, 3.6]}, {"step": "Rh(Me-amd)(CO)2* → Rh(CO)2* + Me-amd*", "times": "3", "note": "Its lowest proposed path had no saddle. Any further barrier is the height of a pose on that path over the lowest one.", "rev-vdW-DF2": [-0.69, 0.0, 12.6, 12.6, 12.6], "r²SCAN+rVV10": [-0.72, 0.0, 12.7, 12.7, 12.6], "optB88-vdW": [-0.73, 0.0, 12.6, 12.5, 12.5], "RPBE": [-0.99, 0.1, 11.4, 11.5, 11.7], "log10_prefactor": 12.6}, {"step": "Me-amd* → CH3CNCH3* + CH3N*", "times": "3", "rev-vdW-DF2": [0.93, 1.07, 2.3, 4.2, 5.5], "r²SCAN+rVV10": [0.99, 1.1, 2.0, 3.9, 5.3], "optB88-vdW": [0.97, 1.13, 1.6, 3.6, 5.0], "RPBE": [1.15, 1.43, -1.6, 1.0, 2.8], "bonds_at_the_saddle": "N–C 2.10 Å", "log10_prefactor": 13.6}, {"step": "Rh(CO)2* → Rh(CO)* + CO*", "times": "3", "rev-vdW-DF2": [0.56, 0.96, 2.6, 4.3, 5.6], "r²SCAN+rVV10": [0.66, 1.05, 1.6, 3.5, 4.9], "optB88-vdW": [0.55, 0.87, 3.5, 5.1, 6.2], "RPBE": [0.63, 0.72, 5.1, 6.4, 7.3], "bonds_at_the_saddle": "Rh–C 2.52 Å", "log10_prefactor": 12.8}, {"step": "CH3CNCH3* → CH3NCCH2* + H*", "times": "3", "rev-vdW-DF2": [0.39, 1.22, 0.9, 2.9, 4.3], "r²SCAN+rVV10": [0.31, 1.3, 0.1, 2.2, 3.7], "optB88-vdW": [0.41, 1.23, 0.7, 2.8, 4.2], "RPBE": [0.41, 1.29, 0.1, 2.2, 3.8], "bonds_at_the_saddle": "C–H 1.62 Å", "log10_prefactor": 13.6}, {"step": "CH3NCCH2* → CH3NCCH2(g)", "times": "3", "rev-vdW-DF2": [2.26, 2.26, -4.3, -0.3, 2.5], "r²SCAN+rVV10": [2.54, 2.54, -7.4, -2.8, 0.4], "optB88-vdW": [2.18, 2.18, -3.5, 0.4, 3.1], "RPBE": [1.24, 1.24, 6.5, 8.6, 10.1], "log10_prefactor": 19.6}, {"step": "Rh(CO)* → Rh* + CO*", "times": "3", "rev-vdW-DF2": [0.85, 1.24, -0.5, 1.8, 3.4], "r²SCAN+rVV10": [0.98, 1.32, -1.3, 1.1, 2.9], "optB88-vdW": [0.84, 1.16, 0.4, 2.5, 4.0], "RPBE": [0.93, 1.08, 1.3, 3.3, 4.7], "bonds_at_the_saddle": "Rh–C 2.69 Å", "log10_prefactor": 12.7}, {"step": "CH3N* → CH2N* + H*", "times": "3", "rev-vdW-DF2": [-0.09, 0.41, 9.3, 9.9, 10.3], "r²SCAN+rVV10": [-0.16, 0.39, 9.5, 10.0, 10.4], "optB88-vdW": [-0.18, 0.43, 9.0, 9.6, 10.1], "RPBE": [-0.26, 0.47, 8.7, 9.3, 9.8], "bonds_at_the_saddle": "C–H 1.54 Å", "log10_prefactor": 13.5}, {"step": "CH2N* → HCN* + H*", "times": "3", "rev-vdW-DF2": [0.3, 0.89, 4.0, 5.4, 6.4], "r²SCAN+rVV10": [0.27, 0.92, 3.7, 5.1, 6.1], "optB88-vdW": [0.35, 1.03, 2.6, 4.2, 5.4], "RPBE": [0.48, 1.13, 1.4, 3.3, 4.6], "bonds_at_the_saddle": "C–H 1.46 Å", "log10_prefactor": 13.2}, {"step": "HCN* → HCN(g)", "times": "3", "rev-vdW-DF2": [1.05, 1.05, 6.1, 8.0, 9.2], "r²SCAN+rVV10": [1.18, 1.18, 4.8, 6.9, 8.3], "optB88-vdW": [1.0, 1.0, 6.7, 8.4, 9.6], "RPBE": [0.48, 0.48, 12.3, 13.0, 13.1], "log10_prefactor": 17.2}, {"step": "CO* → CO(g)", "times": "6", "rev-vdW-DF2": [1.28, 1.28, 3.1, 5.3, 6.8], "r²SCAN+rVV10": [1.32, 1.32, 2.7, 5.0, 6.5], "optB88-vdW": [1.23, 1.23, 3.6, 5.7, 7.2], "RPBE": [0.81, 0.81, 8.1, 9.4, 10.4], "log10_prefactor": 16.6}, {"step": "2 H* → H2*", "times": "9/2", "note": "Its top is the highest of several saddles.", "rev-vdW-DF2": [0.52, 0.73, 6.4, 7.7, 8.5], "r²SCAN+rVV10": [0.69, 0.84, 5.3, 6.7, 7.7], "optB88-vdW": [0.55, 0.88, 4.9, 6.4, 7.5], "RPBE": [0.46, 0.84, 5.3, 6.7, 7.7], "bonds_at_the_saddle": "H–H 1.30 Å", "log10_prefactor": 14.1}, {"step": "H2* → H2(g)", "times": "9/2", "rev-vdW-DF2": [0.05, 0.05, 11.7, 11.7, 11.6], "r²SCAN+rVV10": [0.05, 0.05, 11.7, 11.7, 11.6], "optB88-vdW": [0.07, 0.07, 11.6, 11.5, 11.5], "RPBE": [-0.01, 0.0, 12.4, 12.3, 12.1], "log10_prefactor": 12.2}, {"step": "Rh* → Rh(s)", "times": "3", "reaction_energy_eV": {"rev-vdW-DF2": -0.7, "r²SCAN+rVV10": -0.77, "optB88-vdW": -0.65, "RPBE": -0.54}}, {"step": "3/4 Rh(s) + Si* → 1/4 Rh3Si4(s)", "times": "4", "reaction_energy_eV": {"rev-vdW-DF2": -0.84, "r²SCAN+rVV10": -1.01, "optB88-vdW": -0.78, "RPBE": -0.84}}]}, {"dose": "SiH3Cl", "sum": "8 SiH3Cl(g) → 4 SiCl2(g) + 12 H2(g) + 4 Si*", "steps": [{"step": "SiH3Cl(g) → SiH3Cl*", "times": "8", "rev-vdW-DF2": [-0.61, 0.0, 5.0, 5.0, 4.9], "r²SCAN+rVV10": [-0.69, 0.0, 5.0, 5.0, 4.9], "optB88-vdW": [-0.55, 0.0, 5.0, 5.0, 4.9], "RPBE": [0.08, 0.08, 0.8, 1.1, 1.4]}, {"step": "SiH3Cl* → SiH2Cl* + H*", "times": "8", "rev-vdW-DF2": [-1.09, 0.18, 10.7, 11.1, 11.3], "r²SCAN+rVV10": [-1.2, 0.2, 10.5, 10.9, 11.1], "optB88-vdW": [-1.06, 0.13, 11.2, 11.5, 11.6], "RPBE": [-0.97, 0.17, 10.8, 11.1, 11.4], "bonds_at_the_saddle": "Si–H 1.59 Å", "log10_prefactor": 12.6}, {"step": "SiH2Cl* → SiHCl* + H*", "times": "8", "rev-vdW-DF2": [-0.07, 0.4, 9.8, 10.4, 10.9], "r²SCAN+rVV10": [-0.1, 0.44, 9.3, 10.0, 10.6], "optB88-vdW": [-0.13, 0.41, 9.6, 10.3, 10.8], "RPBE": [-0.14, 0.37, 10.1, 10.7, 11.2], "bonds_at_the_saddle": "Si–H 2.38 Å", "log10_prefactor": 13.9}, {"step": "SiHCl* → SiCl* + H*", "times": "8", "rev-vdW-DF2": [0.07, 8.4, 9.2, 9.8], "r²SCAN+rVV10": [0.09, 0.53, 8.0, 8.9, 9.5], "optB88-vdW": [0.06, 0.57, 7.6, 8.6, 9.3], "RPBE": [-0.14, 0.35, 9.9, 10.5, 10.9], "bonds_at_the_saddle": "Si–H 1.99 Å", "log10_prefactor": 13.5}, {"step": "SiCl* → Cl* + Si*", "times": "4", "rev-vdW-DF2": [-0.34, 0.39, 8.2, 8.9, 9.4], "r²SCAN+rVV10": [-0.35, 0.46, 7.4, 8.3, 8.9], "optB88-vdW": [-0.38, 0.4, 8.0, 8.7, 9.3], "RPBE": [-0.28, 7.1, 8.0, 8.6], "bonds_at_the_saddle": "Si–Cl 2.31 Å", "log10_prefactor": 12.3}, {"step": "SiCl* + Cl* → SiCl2*", "times": "4", "rev-vdW-DF2": [0.04, 0.33, 9.0, 9.6, 10.0], "r²SCAN+rVV10": [0.01, 0.33, 9.0, 9.6, 10.0], "optB88-vdW": [0.05, 0.35, 8.8, 9.4, 9.9], "RPBE": [0.3, 0.52, 6.9, 7.9, 8.6], "bonds_at_the_saddle": "Si–Cl 3.46 Å", "log10_prefactor": 12.5}, {"step": "SiCl2* → SiCl2(g)", "times": "4", "rev-vdW-DF2": [2.71, 2.71, -10.9, -6.1, -2.8], "r²SCAN+rVV10": [3.11, 3.11, -15.2, -9.6, -5.7], "optB88-vdW": [2.66, 2.66, -10.4, -5.7, -2.4], "RPBE": [1.89, 1.89, -2.3, 1.0, 3.3], "log10_prefactor": 17.7}, {"step": "2 H* → H2*", "times": "12", "values": "as above"}, {"step": "H2* → H2(g)", "times": "12", "values": "as above"}]}]}, "competing_reactions": {"fastest_steps_of_each_reactant_and_ligand": {"Rh(Me-amd)(CO)2*": [{"step": "Rh(Me-amd)(CO)2* → Rh(CO)2* + Me-amd*", "values": "as above"}, {"step": "Rh(Me-amd)(CO)2* + H* → Rh(CO)2* + HMe-amd*", "rev-vdW-DF2": [-0.55, 0.51, 7.7, 8.5, 9.2], "r²SCAN+rVV10": [-0.52, 0.54, 7.4, 8.3, 9.0], "optB88-vdW": [-0.51, 0.62, 6.6, 7.6, 8.4], "RPBE": [-0.9, 0.53, 7.5, 8.4, 9.1], "bonds_at_the_saddle": "Rh–N 2.33 Å, N–H 1.64 Å", "log10_prefactor": 13.1}, {"step": "Rh(Me-amd)(CO)2* → Rh(Me-amd)(CO)* + CO*", "rev-vdW-DF2": [-0.14, 0.77, 4.9, 6.3, 7.3], "r²SCAN+rVV10": [-0.09, 0.89, 3.6, 5.2, 6.4], "optB88-vdW": [-0.16, 0.71, 5.6, 6.9, 7.8], "RPBE": [-0.1, 0.78, 4.8, 6.2, 7.2], "bonds_at_the_saddle": "Rh–C 2.36 Å", "log10_prefactor": 13.1}, {"step": "Rh(Me-amd)(CO)2* → Rh(Me-amd)(CO)2(g)", "rev-vdW-DF2": [3.62, 3.62, -17.7, -11.2, -6.6], "r²SCAN+rVV10": [4.01, 4.01, -21.9, -14.6, -9.5], "optB88-vdW": [3.61, 3.61, -17.7, -11.1, -6.6], "RPBE": [1.62, 1.62, 3.5, 6.3, 8.3], "log10_prefactor": 20.6}], "SiH3Cl*": [{"step": "SiH3Cl* → SiH3* + Cl*", "rev-vdW-DF2": [-1.13, 0.0, 12.2, 12.2, 12.2], "r²SCAN+rVV10": [-1.23, 0.01, 12.1, 12.1, 12.1], "optB88-vdW": [-1.12, 0.01, 12.1, 12.1, 12.1], "RPBE": [-1.08, 0.04, 11.8, 11.9, 11.9], "bonds_at_the_saddle": "Si–Cl 2.14 Å", "log10_prefactor": 12.2}, {"step": "SiH3Cl* → SiH2Cl* + H*", "values": "as above"}, {"step": "SiH3Cl* → SiH3Cl(g)", "rev-vdW-DF2": [0.61, 0.61, 9.8, 10.8, 11.5], "r²SCAN+rVV10": [0.69, 0.69, 8.9, 10.1, 10.9], "optB88-vdW": [0.55, 0.55, 10.4, 11.3, 11.9], "RPBE": [-0.08, 0.0, 13.0, 13.1, 13.1], "log10_prefactor": 16.2}], "Me-amd*": [{"step": "Me-amd* → CH3CNCH3* + CH3N*", "values": "as above"}, {"step": "Me-amd* → CH3NC(CH2)NCH3* + H*", "rev-vdW-DF2": [0.67, 1.18, 1.9, 3.8, 5.1], "r²SCAN+rVV10": [0.67, 1.25, 1.2, 3.2, 4.6], "optB88-vdW": [0.67, 1.23, 1.4, 3.4, 4.7], "RPBE": [1.05, 1.53, -1.8, 0.7, 2.5], "bonds_at_the_saddle": "C–H 1.58 Å", "log10_prefactor": 14.1}], "CO*": [{"step": "CO* → CO(g)", "values": "as above"}, {"step": "CO* → C* + O*", "rev-vdW-DF2": [1.58, 2.48, -13.8, -9.2, -6.0], "r²SCAN+rVV10": [1.52, 2.57, -14.7, -10.0, -6.7], "optB88-vdW": [1.5, 2.41, -13.0, -8.6, -5.5], "RPBE": [1.65, 2.48, -13.8, -9.2, -6.0], "bonds_at_the_saddle": "C–O 2.26 Å", "log10_prefactor": 12.6}]}, "the_precursor_alone": {"about": "One dose and purge of the precursor on the clean face at 400 °C, in rev-vdW-DF2's simulation.", "gases_given_off_less_taken_up_per_nm2": {"CO(g)": 29000, "Rh(Me-amd)(CO)2(g)": -14000, "H2(g)": 11000, "HCN(g)": 9700, "CH3NCCH2(g)": 8100, "HMe-amd(g)": 4400, "CH3CHNCH3(g)": 2000}, "left_on_each_nm2": {"CN*": 0.12, "C2*": 0.11, "Rh*": 0.094}, "one_of_its_routes": "Rh(Me-amd)(CO)2(g) → Rh(s) + 3/4 HMe-amd(g) + 1/4 CH3NCCH2(g) + 1/4 HCN(g) + 2 CO(g)", "steps": [{"step": "Rh(Me-amd)(CO)2(g) → Rh(Me-amd)(CO)2*", "values": "as above"}, {"step": "Rh(Me-amd)(CO)2* → Rh(CO)2* + Me-amd*", "values": "as above"}, {"step": "Rh(CO)2* → Rh(CO)* + CO*", "values": "as above"}, {"step": "Rh(CO)* + Me-amd* → Rh(Me-amd)(CO)*", "rev-vdW-DF2": [-0.02, 0.38, 8.7, 9.4, 9.9], "r²SCAN+rVV10": [-0.03, 0.39, 8.7, 9.4, 9.9], "optB88-vdW": [0.02, 0.45, 8.0, 8.8, 9.4], "RPBE": [0.26, 0.66, 5.8, 7.0, 7.8], "bonds_at_the_saddle": "Rh–N 3.05 Å", "log10_prefactor": 12.8}, {"step": "Rh(Me-amd)(CO)* → Rh(Me-amd)* + CO*", "rev-vdW-DF2": [0.56, 1.22, -0.3, 2.0, 3.6], "r²SCAN+rVV10": [0.67, 1.35, -1.7, 0.8, 2.6], "optB88-vdW": [0.54, 1.19, 0.1, 2.3, 3.8], "RPBE": [0.53, 1.18, 0.2, 2.3, 3.9], "bonds_at_the_saddle": "Rh–C 3.76 Å", "log10_prefactor": 12.7}, {"step": "Rh(Me-amd)* → Rh* + Me-amd*", "rev-vdW-DF2": [0.3, 0.69, 5.0, 6.3, 7.2], "r²SCAN+rVV10": [0.35, 0.75, 4.4, 5.8, 6.7], "optB88-vdW": [0.27, 0.71, 4.7, 6.1, 7.0], "RPBE": [0.14, 0.81, 3.7, 5.2, 6.3], "bonds_at_the_saddle": "Rh–N 3.16 Å", "log10_prefactor": 12.3}, {"step": "Me-amd* → CH3NC(CH2)NCH3* + H*", "times": "1/4", "values": "as above"}, {"step": "CH3NC(CH2)NCH3* → CH3NC(CH2)NCH2* + H*", "times": "1/4", "rev-vdW-DF2": [0.46, 0.97, 3.6, 5.1, 6.2], "r²SCAN+rVV10": [0.41, 1.02, 3.0, 4.7, 5.8], "optB88-vdW": [0.52, 1.08, 2.5, 4.2, 5.4], "RPBE": [0.7, 1.16, 1.5, 3.4, 4.8], "bonds_at_the_saddle": "C–H 1.74 Å", "log10_prefactor": 13.7}, {"step": "CH3NC(CH2)NCH2* → CH3NCCH2* + CH2N*", "times": "1/4", "rev-vdW-DF2": [0.1, 0.84, 6.0, 7.5, 8.6], "r²SCAN+rVV10": [0.05, 0.96, 4.7, 6.4, 7.6], "optB88-vdW": [0.01, 0.79, 6.6, 8.0, 8.9], "RPBE": [-0.46, 0.62, 8.4, 9.5, 10.2], "bonds_at_the_saddle": "N–C 1.94 Å", "log10_prefactor": 14.9}, {"step": "CH3NCCH2* → CH3NCCH2(g)", "times": "1/4", "values": "as above"}, {"step": "CH2N* → HCN* + H*", "times": "1/4", "values": "as above"}, {"step": "Me-amd* + H* → HMe-amd*", "times": "3/4", "rev-vdW-DF2": [0.14, 0.85, 4.9, 6.4, 7.4], "r²SCAN+rVV10": [0.19, 0.96, 3.8, 5.4, 6.6], "optB88-vdW": [0.22, 0.97, 3.6, 5.3, 6.5], "RPBE": [0.09, 1.05, 2.8, 4.6, 5.9], "bonds_at_the_saddle": "N–H 1.44 Å", "log10_prefactor": 13.9}, {"step": "HMe-amd* → HMe-amd(g)", "times": "3/4", "rev-vdW-DF2": [2.08, 2.08, -3.6, 0.1, 2.7], "r²SCAN+rVV10": [2.3, 2.3, -5.8, -1.8, 1.1], "optB88-vdW": [2.13, 2.13, -4.1, -0.3, 2.3], "RPBE": [1.05, 1.05, 7.5, 9.2, 10.4], "log10_prefactor": 18.4}, {"step": "HCN* → HCN(g)", "times": "1/4", "values": "as above"}, {"step": "CO* → CO(g)", "times": "2", "values": "as above"}, {"step": "Rh* → Rh(s)", "values": "as above"}]}, "by_thermodynamics": {"about": "Each reactant's most favourable overall reaction by itself or with the film, whatever its rate, among the calculated solids and this network's gases, by rev-vdW-DF2's free energy at 300 °C.", "Rh(Me-amd)(CO)2": {"reaction": "31/4 RhSi(s) + Rh(Me-amd)(CO)2(g) → 7/4 Rh5Si3(s) + 1/2 Si3N4(s) + SiO2(s) + 15/4 C(s) + 9/4 CH4(g)", "electronic energy, and free energy at 200, 300 and 400 °C with each gas at 1 bar, in eV": {"rev-vdW-DF2": [-9.7, -9.87, -9.89, -9.89], "r²SCAN+rVV10": [-10.65, -10.82, -10.84, -10.84], "optB88-vdW": [-10.17, -10.34, -10.36, -10.36], "RPBE": [-7.54, -7.72, -7.73, -7.74]}, "agreement": "The functionals agree on the sign at 300 °C, where they differ by up to 3.11 eV, or 32% of its mean size."}, "SiH3Cl": {"reaction": "9/4 RhSi(s) + SiH3Cl(g) → 3/4 Rh3Si4(s) + 1/4 SiCl4(g) + 3/2 H2(g)", "electronic energy, and free energy at 200, 300 and 400 °C with each gas at 1 bar, in eV": {"rev-vdW-DF2": [-0.23, -0.56, -0.61, -0.68], "r²SCAN+rVV10": [-0.24, -0.56, -0.62, -0.68], "optB88-vdW": [-0.14, -0.47, -0.52, -0.59], "RPBE": [-0.05, -0.38, -0.44, -0.5]}, "agreement": "The functionals agree on the sign at 300 °C, where they differ by up to 0.18 eV, or 33% of its mean size."}}, "decomposition_in_the_gas": {"method": "Single points in Gaussian bases in our DFT code, on PBE0-D3(BJ) structures, for the single steps that a search with the learned potential OrbMol-v2 found likeliest. Saddles have transition-state theory's rates, and bonds that break without one a ceiling, from rejoining at every collision. The rates are for 10 Pa of the vapour in 100 Pa of N2, and are forward ones alone, so less is lost where the products rejoin. Surfaces, chains and routes of several steps aren't counted, and can be far faster. Against 5 measured rates of silanes' and aluminium alkyls' eliminations at high pressure, the rates were off by a mean factor of 18.1 in ωB97M-V, 19.8 in PBE0-D3(BJ) and 86.0 in r²SCAN-D4. As free-energy barriers, in ωB97M-V, 8 differences between them of over 0.2 eV (0.68 on average) were 29% off, and 100% had the right sign. So ωB97M-V missed our pass mark (tenfold, with differences under 50% off and 85% right in sign). No transition metal's rate was checked, nor the slowing at low pressure. These rates aren't in the simulation.", "Rh(Me-amd)(CO)2": {"fastest_at_400_°C": "Rh(Me-amd)(CO)2 → Rh(Me-amd)(CO) + CO", "log10 of a ceiling on the calculated channels' forward rate per second at 200, 300 and 400 °C": {"ωB97M-V": [-3.4, 0.4, 3.0], "PBE0-D3(BJ)": [-6.4, -2.1, 0.9], "r²SCAN-D4": [-8.4, -3.7, -0.4], "ωB97M(2)": [-6.0, -1.8, 1.2], "CCSD(T)": [-5.2, -1.1, 1.8]}}, "SiH3Cl": {"fastest_at_400_°C": "SiH3Cl → SiHCl + H2", "log10 of the calculated channels' forward rate per second at 200, 300 and 400 °C": {"ωB97M-V": [-16.1, -11.2, -7.7], "PBE0-D3(BJ)": [-14.9, -10.2, -6.9], "r²SCAN-D4": [-14.4, -9.8, -6.6], "ωB97M(2)": [-17.2, -12.1, -8.5], "CCSD(T)": [-16.5, -11.5, -8.0]}}}}, "simulated_growth": {"about": "Simulated every 25 °C. Growth is the metal's atoms a nm² in the last cycle, and counts from 0.15. It's unlimited, as in chemical vapour deposition, if it's over 30 or if a dose of the precursor by itself still deposits over a quarter as much after 200 to 1,900 s of it, on the shared steps, which lack any traps or routes that this cycle's add. That deposit may then still be changing, by tenfold or more. What one reactant deposits otherwise is named at about that share, and etching is a net loss of the metal. Such rates assume an endless supply of gas. Self-limited growth needn't be saturated, since the cycle may clear the residues that stop a reactant by itself. A window is where growth is self-limited, the metal's share of the deposit is within 9 at.% of the film's, the precursor doesn't go on depositing with its residues, and no foreign solid is named. One is named only if it's favoured at the end of every dose (in unlimited growth, of the precursor's), among the elements and the incomplete set of compounds, nearly all binary, that were calculated. The face also has to hold over one atom a nm² of each of its foreign elements, even if only in whole ligands, so a solid may be favoured within a window too. Of several, the one that gains most for each of its atoms is named, though another may be more stable. Where the cycles swing, and no solid passes that test in all of them, one that passes it in over half of them is named. All four functionals put every checked deposition from a halide, a carbonyl or RuO4 too far uphill, by about half of its enthalpy's mean size, so a lack of growth, or etching, may be false even where they agree.", "doubt": "Any metal from the precursor by itself grows at this compound face's rates, though it would soon cover the face, so such growth may be false. As the precursor lands, a ligand already lets go of much of its hold on the metal, so its binding includes that, and its first barriers aren't those of the whole molecule. Whether a search finds such a form is partly chance, and can make similar precursors' binding differ by over 2 eV. The precursor's carbon has no sink in the model's main runs, so any that stays shuts the face, and limits the growth by assumption. A lack of deposition by the precursor alone, or a window's upper end, is therefore no sign that it's stable. In the other limit, if its carbon can also become graphite with no barrier, which may be too easy, the precursor alone first goes on depositing at 175 °C in rev-vdW-DF2. Only bare C atoms and chains become graphite, so any other fragments can jam the face, and delay that by over 100 K. ", "rev-vdW-DF2": {"outcomes": {"50 to 100 °C": "no growth of RhSi", "125 °C": "no growth of RhSi, with solid Si3N4 favoured", "150 °C": "no growth of RhSi, with solid SiC favoured", "175 to 275 °C": "unlimited growth, with solid C favoured", "300 to 650 °C": "unlimited growth, off the film's composition, with solid C favoured"}, "°C": [100, 150, 200, 250, 300, 350, 400], "Rh in a cycle": [0, 0.12, 3.6, 40, 380, 2700, 14000], "Si in a cycle": [0.0058, 0.16, 4.8, 53, 130, 320, 680], "Rh from the precursor alone, with no sink for its carbon": [0, 0.075, 2.7, 38, 380, 2700, 14000], "Rh from the precursor alone, if its residues can form solids, and its carbon graphite, with no barrier": [0, 0.075, 2.7, 38, 380, 2700, 14000], "earlier_cycles_that_did_grow_where_the_last_doesn't,_if_ten_or_more": {"150 °C": 23}, "C left in broken ligands by its first dose": [12, 12, 6.9, 5.0, 1.2, 0.51, 0.33], "at_150_°C_where_the_cycles_give_no_growth": {"left_on_each_nm2": {"Si*": 15, "Rh(CO)2*": 3.1, "CH2NC*": 0.087}, "most_limiting_step": "Rh(CO)* → Rh* + CO*, in the dose and purge of SiH3Cl. Its barrier on the bare face is 1.24 eV. Made ten times faster both ways, it raises the growth a few cycles later from 0.12 to 0.29, the most of 24 tried that pile up no residue. Over the last 20 of 200 more cycles the mean growth is 0.29 with that haste, and 0.12 without. It makes a bare adatom, which real growth may not need."}}, "r²SCAN+rVV10": {"outcomes": {"50 to 125 °C": "no growth of RhSi", "150 to 175 °C": "no growth of RhSi, with solid SiC favoured", "200 to 275 °C": "unlimited growth, with solid C favoured", "300 °C": "unlimited growth, with solid Si3N4 favoured", "325 to 350 °C": "unlimited growth, with solid C favoured", "375 to 650 °C": "unlimited growth, off the film's composition, with solid C favoured"}, "°C": [100, 150, 200, 250, 300, 350, 400], "Rh in a cycle": [0, 0.021, 0.5, 4.1, 30, 250, 1600], "Si in a cycle": [0, 0.028, 0.66, 5.5, 39, 250, 330], "Rh from the precursor alone, with no sink for its carbon": [0, 0.0055, 0.26, 3.5, 29, 240, 1600], "Rh from the precursor alone, if its residues can form solids, and its carbon graphite, with no barrier": [0, 0.0055, 0.26, 3.5, 29, 240, 1600], "still_changing_in_the_last_cycle": "175 °C", "earlier_cycles_that_did_grow_where_the_last_doesn't,_if_ten_or_more": {"175 °C": 62}, "C left in broken ligands by its first dose": [8.5, 11, 12, 12, 9.4, 2.4, 1.4], "at_175_°C_where_the_cycles_give_no_growth": {"left_on_each_nm2": {"Si*": 15, "Rh(CO)2*": 3.3, "Rh(CO)*": 0.38, "CH3NCCH2*": 0.062}, "most_limiting_step": "Rh(CO)* → Rh* + CO*, in the dose and purge of SiH3Cl. Its barrier on the bare face is 1.32 eV. Made ten times faster both ways, it raises the growth a few cycles later from 0.078 to 0.18, the most of 22 tried that pile up no residue. Over the last 20 of 200 more cycles the mean growth is 0.2 with that haste, and 0.08 without. It makes a bare adatom, which real growth may not need."}}, "optB88-vdW": {"outcomes": {"50 to 100 °C": "no growth of RhSi", "125 to 225 °C": "unlimited growth, with solid C favoured", "250 °C": "unlimited growth, with solid C favoured; a dose converts or removes nearly all of the main solid within reach, so the amounts may depend on that assumed depth", "275 to 650 °C": "unlimited growth, off the film's composition, with solid C favoured"}, "°C": [100, 150, 200, 250, 300, 350, 400], "Rh in a cycle": [0.021, 1.0, 5.2, 72, 670, 4400, 23000], "Si in a cycle": [0.028, 1.4, 6.9, 96, 160, 260, 480], "Rh from the precursor alone, with no sink for its carbon": [0.0059, 0.47, 5.0, 61, 650, 4400, 23000], "Rh from the precursor alone, if its residues can form solids, and its carbon graphite, with no barrier": [0.0059, 0.47, 5.0, 61, 650, 4400, 23000], "C left in broken ligands by its first dose": [12, 12, 7.7, 3.3, 2.0, 0.41, 0.34], "at_100_°C_where_the_cycles_give_no_growth": {"left_on_each_nm2": {"Si*": 3.8, "SiN(C(CH3)(NCH3))(CH3)*": 2.4, "Rh(Me-amd)(CO)*": 1.8, "Rh(CO)2*": 0.59}, "most_limiting_step": "Rh(Me-amd)(CO)* → Rh(Me-amd)* + CO*, in the dose and purge of SiH3Cl. Its barrier on the bare face is 1.19 eV. Made ten times faster both ways, it raises the growth a few cycles later from 0.022 to 0.22, the most of 2 tried that pile up no residue. Over the last 20 of 200 more cycles the mean growth is 0.21 with that haste, and 0.024 without."}}, "RPBE": {"outcomes": {"50 to 100 °C": "no growth of RhSi", "125 to 150 °C": "no growth of RhSi, with solid Si3N4 favoured", "175 to 525 °C": "unlimited growth, off the film's composition, with solid C favoured", "550 to 650 °C": "unlimited growth, off the film's composition"}, "°C": [100, 150, 200, 250, 300, 350, 400], "Rh in a cycle": [0.011, 0.064, 1.8, 8.2, 66, 550, 3000], "Si in a cycle": [0, 0, 0.019, 0.12, 0.59, 3.0, 11], "Rh from the precursor alone, with no sink for its carbon": [0.018, 0.021, 0.79, 8.2, 66, 550, 3000], "Rh from the precursor alone, if its residues can form solids, and its carbon graphite, with no barrier": [0.018, 0.021, 0.79, 8.2, 66, 550, 3000], "still_changing_in_the_last_cycle": "75 °C", "C left in broken ligands by its first dose": [2.2, 4.4, 7.9, 0.0069, 0, 0, 0], "at_150_°C_where_the_cycles_give_no_growth": {"left_on_each_nm2": {"Cl*": 2.3, "Me-amd*": 1.8, "SiN(C(CH3)(NCH3))(CH3)*": 1.8, "Rh(Me-amd)*": 0.38}, "most_limiting_step": "Me-amd* → CH3CNCH3* + CH3N*, in the dose and purge of SiH3Cl. Its barrier on the bare face is 1.43 eV. Made ten times faster both ways, it raises the growth a few cycles later from 0.064 to 0.32, the most of 12 tried that pile up no residue. Over the last 20 of 200 more cycles the mean growth is 0.33 with that haste, and 0.064 without."}}, "rev-vdW-DF2, if every adsorbate crowds every other": {"50 to 100 °C": "no growth of RhSi", "125 to 150 °C": "no growth of RhSi, with solid Si3N4 favoured", "175 to 200 °C": "no growth of RhSi, with solid C favoured", "225 °C": "unlimited growth, off the film's composition, with solid C favoured", "250 to 275 °C": "unlimited growth, with solid C favoured", "300 to 650 °C": "unlimited growth, off the film's composition, with solid C favoured"}, "rev-vdW-DF2, if a metal atom can join or leave the film with one halogen, as at a kink": {"50 to 100 °C": "no growth of RhSi", "125 °C": "no growth of RhSi, with solid Si3N4 favoured", "150 °C": "no growth of RhSi, with solid SiC favoured", "175 to 275 °C": "unlimited growth, with solid C favoured", "300 to 650 °C": "unlimited growth, off the film's composition, with solid C favoured"}}, "one_simulated_cycle": {"about": "Cycle 63 of rev-vdW-DF2's simulation at 175 °C, on each nm². Only the largest amounts are given.", "doses": [{"dose": "Rh(Me-amd)(CO)2", "gases_given_off_less_taken_up": {"CO(g)": 1.6, "H2(g)": 1.1, "Rh(Me-amd)(CO)2(g)": -0.87, "HCN(g)": 0.83, "CH3NCCH2(g)": 0.66, "CH3CHNCH3(g)": 0.12, "C2H4(g)": 0.038}, "left_after_its_purge": {"Si*": 14, "Rh(CO)2*": 1.9, "Rh(CO)*": 0.69, "CH3NCCH2*": 0.45, "CH3CNCH3*": 0.36, "CH2NC*": 0.31}, "change_in_solids": {"Rh3Si4(s)": 0.18}}, {"dose": "SiH3Cl", "gases_given_off_less_taken_up": {"H2(g)": 3.5, "SiH3Cl(g)": -2.3, "SiCl2(g)": 1.2, "CO(g)": 0.17, "HCN(g)": 0.045, "CH3CHNCH3(g)": 0.01}, "left_after_its_purge": {"Si*": 15, "Rh(CO)2*": 2.1, "CH3NCCH2*": 0.59, "CH2NC*": 0.25, "CN*": 0.21, "Rh(CO)*": 0.21}, "change_in_solids": {"Rh3Si4(s)": 0.11}}]}, "simulated_window_up_to_400_°C": {"rev-vdW-DF2": "none", "r²SCAN+rVV10": "none", "optB88-vdW": "none", "RPBE": "none", "agreement": "No functional has one.", "rev-vdW-DF2, if every adsorbate crowds every other": "none", "rev-vdW-DF2, if a metal atom can join or leave the film with one halogen, as at a kink": "none"}}